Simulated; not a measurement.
{"formula": "MgGaCrO4", "space_group": "P4_122", "property": "orbital make-up of the electronic states", "method": {"name": "r²SCAN+U (U = 1 eV on Cr), with Löwdin's projections of the states", "program": "our DFT code", "known_error": "In our tests on eleven compounds of Cr to Ni, VASP's U, which acts on other orbitals than our DFT code's, gave the d states 1 to 9 points more of the valence edge, in one made the lowest empty state another band's, and moved the d states' centre up by up to 0.4 eV and the anion's p down by up to 0.6 in the five where those were compared, while another choice of orbitals often changes a share by 10 to 60% of itself."}, "notes": ["Our DFT code projects the states on free atoms' orbitals, made orthogonal by Löwdin's method, and our own script averages over energy, so counts and shares are approximate.", "A shell's centre is the mean energy of the middle 80% of its filled states, over all its element's atoms, and its marks are the means around their 10% and 90% points. Its count includes its share of the bonds, so a formally empty shell has one too.", "What a shell has below the lowest energy that is counted, as in the 2s bands of N, O and F, is left out, so its count can be short.", "Energies are from the valence-band top, and states are counted down to −12 eV, or −17 for Ga 4s. A shell may have gaps between its marks, so its centre is a mean and needn't be a level. Weight in a distant band can pull a mark far out, and the centre too.", "The U lowers the filled states of the shell that it acts on and raises the empty ones, so these figures depend on its size.", "The shares of the highest filled and the lowest empty state are means over any states that are degenerate with them. Those within 0.3 eV can differ, since a flatter band nearby can outweigh that state.", "The rest of the states lies in shells that aren't named, such as most elements' outer s, or in no orbital, as between the atoms. At the lowest empty state it is so large that the named shells are a poor description. Most metals' empty p shells aren't projected on, so their neighbours' counts and shares take in part of that weight.", "The remaining notes are on the crystal's structure and ground state.", "In our tests on oxides, the gap in r²SCAN with a U missed measured ones by 0.5 eV on average, and was about as often too wide as too narrow.", "r²SCAN+U can choose the wrong magnetic order, or give one to a crystal that really has none."], "structure": {"cell": {"a": 5.855, "c": 8.26}, "sites": [["Mg", "4a", 0, 0.2472, 0], ["Ga", "4c", 0.2501, 0.2501, 0.375], ["Cr", "4b", 0.5, 0.2489, 0], ["O", "8d", 0.0127, 0.2578, 0.7511], ["O", "8d", 0.2566, 0.4898, 0.9912]], "relaxed_in": "r²SCAN+U (U = 1 eV on Cr)", "starting_structure": "a calculated one from the Open Quantum Materials Database"}, "values": {"filled_shells": {"Ga 4s": {"electrons_per_atom": 0.5, "centre_eV": -6.37, "lower_mark_eV": -7.1, "upper_mark_eV": -3.6}, "Ga 4p": {"electrons_per_atom": 0.8, "centre_eV": -4.36, "lower_mark_eV": -5.7, "upper_mark_eV": -2.1}, "Cr 3d": {"electrons_per_atom": 4.1, "centre_eV": -1.99, "lower_mark_eV": -5.2, "upper_mark_eV": -0.1}, "O 2p": {"electrons_per_atom": 5.1, "centre_eV": -3.18, "lower_mark_eV": -5.6, "upper_mark_eV": -1.4}}, "shares_within_0.3_eV_of_the_valence_band_top_percent": {"Cr 3d": 62, "O 2p": 34, "Ga 4p": 1, "the rest": 3}, "shares_within_0.3_eV_of_the_conduction_band_bottom_percent": {"Cr 3d": 59, "O 2p": 14, "Ga 4s": 10, "Ga 4p": 3, "the rest": 14}, "shares_of_the_highest_filled_state_percent": {"Cr 3d": 57, "O 2p": 40, "the rest": 2}, "shares_of_the_lowest_empty_state_percent": {"Ga 4s": 27, "Cr 3d": 26, "O 2p": 6, "the rest": 40}}, "ground_state": {"method": "r²SCAN+U", "program": "our DFT code", "energy_above_hull_meV_per_atom": 0, "magnetic_order": "antiferromagnetic"}, "run_times": {"this_property": ["Our DFT code, r²SCAN+U single point with density of states (56 atoms, 3×3×3 k-mesh, 7×7×7 k-mesh for the density of states, spin-polarised): 3.3 min on 16 vCPUs (AMD EPYC)."]}}